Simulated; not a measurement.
{"material": "P6/mmm TaB₂(0001) on P6₃/mmc ZrNi₃(0001)", "family": "joints between two conductors", "design": {"substrate": "ZrNi3", "film": "TaB2", "fit": 1}, "method": "One abrupt interface between two stoichiometric slabs in vacuum, at 0 K, with the film strained to the substrate. Indices are on the axes of each space group's standard setting. Each crystal was relaxed beforehand in r²SCAN+rVV10 in VASP. The learned potential PET-MAD ranked its faces and endings, and with D3 chose the arrangement, and but for magnetic metals and some other magnets set the film's thinning and inner displacements and each slab's far face, which DFT holds as they are. r²SCAN+rVV10 in our DFT code (PAW, 480 eV, dipole correction) relaxed up to 6 Å on each side of the interface, and the same atoms of each slab alone, for up to three pairs of endings. The values are those of the pair with the highest work of separation less the cost of its two cuts, which is the potential's less what the bare slabs gain in DFT.", "check_against_measurements": {"summary": "The works were compared with published values for 30 pairs. The 6 pairs of solid elements, whose values rest on estimated surface energies, were 0.27 J/m² off (root mean square), but the 24 of a metal on a carbide, nitride or boride, mostly measured as liquid drops and then raised by 28% (the median by which the solid metals' calculated surface energies exceed their liquids' measured surface tensions), were 1.3 J/m² too high on average, and their differences hardly beat predicting none (1.15 against 1.26 J/m²). The work functions of 41 faces, nearly all of elements, were 0.31 eV off, and 0.11 eV too low on average. Works between other compounds, and the distance, are unchecked. About a fifth of the library was added after this comparison: most of its magnets, ordered alloys and semimetals, every crystal of over 24 atoms, and those with Pr, Nd or a noble gas.", "properties": {"work of separation": {"bar": "missed, with an error in a change of 1.18 J/m², against a bar of 0.45 and 1.44 for predicting no change", "least_change_taken_as_resolved": "1.45 J/m²"}, "contact potential": {"bar": "missed, with an error in a change of 0.41 eV, against a bar of 0.30 and 0.82 for predicting no change", "least_change_taken_as_resolved": "0.45 eV"}}}, "warnings": ["Nothing tests how far the two crystals would react in time, or whether this interface could be grown. Other faces, endings or oxygen contents can give very different values."], "substrate": {"formula": "ZrNi3", "space_group": "P6_3/mmc", "lattice_lengths_A": [5.248, 5.248, 4.263], "face": "(0001)", "cells_in_the_ending": 1, "outer_planes_before_relaxing": "ZrNi₃, ZrNi₃ at 2.1 Å", "on_the_relaxed_bare_face": "each element's outermost atom lies at a depth of 0.0 Å for Zr and 0.0 Å for Ni", "bare_work_function_eV": 4.71}, "film": {"formula": "TaB2", "space_group": "P6/mmm", "lattice_lengths_A": [3.082, 3.082, 3.31], "face": "(0001)", "cells_in_the_ending": 1, "outer_planes_before_relaxing": "Ta, B₂ at 1.7 Å", "on_the_relaxed_bare_face": "each element's outermost atom lies at a depth of 0.0 Å for Ta and 1.5 Å for B", "note": "The lattice lengths are the unstrained crystal's, and the bare levels the strained film's.", "bare_work_function_eV": 4.93}, "fit": "3 cells of TaB₂(0001) on 1 of ZrNi₃(0001), with [01-10] along [11-20], in 23.9 Å² and 60 atoms; the film is strained by −1.7% and −1.7% in the plane and +1.7% along its normal", "values": {"work_of_separation_J_per_m2": 4.91, "shortest_distance_across_A": 2.42, "contact_potential_eV": 0.22}, "standard_errors": {"work_of_separation_J_per_m2": 0.06, "contact_potential_eV": 0.73, "shortest_distance_across_A": 0.15}, "definitions": {"work_of_separation_J_per_m2": "The energy to part the interface into two relaxed slabs, with the film still strained.", "shortest_distance_across_A": "The shortest distance between an atom of the substrate and one of the film.", "contact_potential_eV": "The film's work function less the substrate's, on the bare faces that join.", "standard_errors": "Rough allowances for tied endings, a field in a slab, charge in r²SCAN's bands or a semimetal's gap on the k-mesh. They aren't statistical, and leave out the method's own error."}, "search": ["the learned potential PET-MAD, with D3's dispersion, relaxed 32 placings of 2 pairs of endings, and has a work of separation of 5.11 J/m² for this one", "ZrNi₃ ends, before relaxing and in one cell of its face, in ZrNi₃, ZrNi₃ at 2.1 Å", "TaB₂ ends, before relaxing and in one cell of its face, in Ta, B₂ at 1.7 Å"], "other_endings": ["in the same DFT with TaB₂ ending in B₂, Ta at 1.7 Å, which ranks 0.04 J/m² behind: contact potential +1.69 eV and work of separation 4.79 J/m², with a bare work function of 6.39 eV for TaB₂ and B–Ni nearest across (its joined cell's furthest atom, of Ni, moved 0.07 Å)", "another pair of endings ties with the first, in this ranking or in the potential's alone, so its values could have come first"], "bonding": "shortest distance across 2.42 Å (Ta–Ni, the film's atom first); contacts within 1.17 times their covalent radii and 0.7 Å of both atoms' shortest: Ta–Ni 29.3 per nm² at 2.42–3.01 Å, Ta–Zr 8.4 per nm² at 2.83–3.16 Å", "structure": {"cell_A": [[5.248, 0.0, 0.0], [-2.624, 4.545, 0.0], [0.0, 0.0, 38.4]], "symbols": "Zr Ni Ni Ni Zr Ni Ni Ni Zr Ni Ni Ni Zr Ni Ni Ni Zr Ni Ni Ni Zr Ni Ni Ni B B Ta B B Ta B B Ta B B Ta B B Ta B B Ta B B Ta B B Ta B B Ta B B Ta B B Ta B B Ta", "substrate_atoms": 24, "positions_from_the_learned_potential_A": [[0.0, 3.03, 6.92], [1.3, 0.75, 6.97], [2.62, 3.05, 6.97], [3.95, 0.75, 6.97], [2.62, 1.52, 9.05], [1.39, 3.83, 9.03], [0.0, 1.43, 9.03], [-1.39, 3.83, 9.03], [0.0, 3.03, 11.15], [1.22, 0.7, 11.17], [2.62, 3.14, 11.17], [4.03, 0.7, 11.17], [2.62, 1.51, 13.28], [1.4, 3.84, 13.3], [-0.0, 1.42, 13.29], [-1.39, 3.83, 13.29], [0.02, 3.03, 15.42], [1.17, 0.67, 15.41], [2.64, 3.13, 15.41], [4.03, 0.71, 15.41], [2.45, 1.41, 17.36], [1.48, 3.88, 17.57], [-0.12, 1.52, 17.69], [-1.36, 3.67, 17.7], [-0.17, 1.91, 31.48], [-1.04, 3.42, 31.48], [0.7, 3.42, 29.82], [-0.17, 1.91, 28.15], [-1.05, 3.42, 28.15], [0.7, 3.42, 26.48], [-0.17, 1.91, 24.8], [-1.05, 3.42, 24.8], [0.7, 3.42, 23.13], [-0.16, 1.91, 21.49], [-1.04, 3.43, 21.49], [0.67, 3.41, 19.8], [2.45, 3.42, 31.48], [4.2, 0.39, 31.48], [0.7, 0.39, 29.82], [2.45, 3.42, 28.15], [4.2, 0.39, 28.15], [0.7, 0.39, 26.48], [2.45, 3.42, 24.8], [4.2, 0.39, 24.8], [0.7, 0.39, 23.12], [2.44, 3.43, 21.46], [4.2, 0.38, 21.46], [0.7, 0.39, 19.9], [2.45, 0.39, 31.48], [1.58, 1.9, 31.48], [3.33, 1.91, 29.82], [2.45, 0.39, 28.15], [1.58, 1.91, 28.15], [3.33, 1.91, 26.48], [2.45, 0.39, 24.8], [1.58, 1.91, 24.8], [3.33, 1.91, 23.11], [2.46, 0.39, 21.47], [1.58, 1.91, 21.46], [3.37, 1.93, 19.95]], "relaxed_positions_A": [[0.0, 3.03, 6.92], [1.3, 0.75, 6.97], [2.62, 3.05, 6.97], [3.95, 0.75, 6.97], [2.62, 1.52, 9.05], [1.39, 3.83, 9.03], [0.0, 1.43, 9.03], [-1.39, 3.83, 9.03], [0.0, 3.03, 11.15], [1.22, 0.7, 11.17], [2.62, 3.14, 11.17], [4.03, 0.7, 11.17], [2.6, 1.5, 13.27], [1.38, 3.83, 13.3], [-0.02, 1.41, 13.29], [-1.41, 3.82, 13.29], [-0.02, 3.02, 15.42], [1.14, 0.65, 15.42], [2.61, 3.1, 15.4], [3.99, 0.71, 15.4], [2.43, 1.4, 17.4], [1.4, 3.84, 17.5], [-0.17, 1.47, 17.71], [-1.43, 3.66, 17.72], [-0.1, 1.95, 31.53], [-0.98, 3.46, 31.53], [0.77, 3.46, 29.87], [-0.1, 1.95, 28.2], [-0.98, 3.46, 28.2], [0.77, 3.46, 26.53], [-0.1, 1.95, 24.85], [-0.98, 3.46, 24.85], [0.77, 3.46, 23.19], [-0.09, 1.95, 21.51], [-0.97, 3.47, 21.51], [0.74, 3.45, 19.79], [2.52, 3.46, 31.53], [4.27, 0.43, 31.53], [0.77, 0.43, 29.87], [2.52, 3.46, 28.2], [4.27, 0.43, 28.2], [0.77, 0.43, 26.53], [2.52, 3.46, 24.85], [4.27, 0.43, 24.85], [0.77, 0.44, 23.18], [2.52, 3.47, 21.49], [4.27, 0.43, 21.49], [0.78, 0.44, 19.92], [2.52, 0.43, 31.53], [1.65, 1.94, 31.53], [3.4, 1.94, 29.87], [2.52, 0.43, 28.2], [1.65, 1.95, 28.2], [3.4, 1.95, 26.53], [2.52, 0.43, 24.85], [1.65, 1.95, 24.85], [3.39, 1.94, 23.19], [2.53, 0.43, 21.49], [1.65, 1.95, 21.49], [3.45, 1.98, 19.98]], "largest_force_eV_per_A": 0.031}, "run_times": ["structure search with the learned potential PET-MAD and D3 (60 atoms): 128 s on 16 vCPUs (Intel Xeon).", "r²SCAN+rVV10 relaxation of a slab in our DFT code, 5 runs (24 to 60 atoms): 38 to 127 s each on 16 vCPUs (AMD EPYC).", "r²SCAN+rVV10 single point of a slab in our DFT code, 5 runs (24 to 60 atoms): 28 to 148 s each on 16 vCPUs (AMD EPYC)."]}